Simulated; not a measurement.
{"formula": "Al2TeSe2", "space_group": "I4_1md", "property": "point defect", "of": {"defect": "Si on Al's site"}, "method": {"name": "r²SCAN+rVV10 supercell at one k-point, searched from several starting structures in PBEsol, corrected for its size, and set against HSE06's band edges", "program": "VASP 6.6.1, with our DFT code for the band edges and the permittivity, and pydefect 0.10.1 for the correction"}, "notes": ["Charges from +1 to −1 were calculated, in a supercell of 50 atoms whose images lie 10.7 Å apart. There, at one mean-value k-point, away from Γ, VASP relaxed twelve defect structures with PBEsol, and then, with r²SCAN+rVV10, the best at each charge that the defect held. A relaxation stops, often at its first step in the second functional, once it is predicted to gain under 4 meV more in the first or 8 meV in the second, and that gain is counted. One that runs out of steps may have up to 50 meV left. The size correction (after Kumagai and Oba) uses a static permittivity of 6.8 to 8.1 by axis.", "The remaining notes are on the crystal's structure and ground state.", "The gap in r²SCAN+rVV10 is typically 20 to 30% too narrow, by our tests.", "With spin–orbit coupling a gap in r²SCAN+rVV10 is usually too narrow, so it needn't be nearer the real one than the gap without."], "caution": "Some of these results are doubtful; see the notes after them.", "values": {"host_band_gap_eV": 3.29, "stable_charges": [1, -1], "further_charges_may_be_stable": true, "transition_levels": [{"charges": "+1/-1", "above_valence_band_eV": 1.93, "below_conduction_band_eV": 1.36}], "formation_energy_with_fermi_level_at_valence_band_top_eV": {"+1": -0.49, "0": 1.52, "-1": 3.37}, "formation_energy_with_fermi_level_in_mid_gap_eV": 1.15, "growth_for_these_energies": {"favours_the_defect": "most", "chemical_potentials_from_elements_at_0_K_eV": {"Si": 0.0, "Al": -1.19}, "in_equilibrium_with": ["solid Al₂Se₃ (structure by analogy)", "solid Si₂Te₃ from our own calculations"]}, "capture_of_a_carrier": {"charge_before": -1, "captures": "hole", "zero_phonon_line_eV": 1.84, "relaxation_energy_eV": 1.0, "mean_phonon_energy_meV": 15, "huang_rhys_factor": 64.6, "classical_barrier_to_nonradiative_capture_eV": 0.18, "emission_peak_if_radiative_eV": 0.84, "emission_width_at_300_K_eV": 0.54}}, "structure": {"cell": {"a": 7.27, "c": 10.669}, "sites": [["Al", "8b", 0, 0.2213, 0], ["Te", "4a", 0, 0, 0.6017], ["Se", "8b", 0, 0.25, 0.2249]], "relaxed_in": "r²SCAN+rVV10", "starting_structure": "a calculated one, made by putting other elements into a structure from the Materials Project or the Crystallography Open Database and relaxing it with the learned potential PET-OMat"}, "ground_state": {"method": "r²SCAN+rVV10", "program": "our DFT code", "energy_above_hull_meV_per_atom": 0, "magnetic_order": "none"}, "notes_on_the_results": {"notes": ["Aligned by the mean electrostatic potential, HSE06's valence-band top lies 0.30 eV below r²SCAN+rVV10's, and its conduction-band bottom 0.10 eV above r²SCAN+rVV10's, whose gap is 2.88 eV with the supercell's settings. These values leave out spin–orbit coupling, which narrows the ground state's gap by 0.12 eV. Unless it is said below, a deep level stays put while those edges move, so its depth changes by that edge's shift.", "The level (+1/−1) takes more than one electron at once, but there the charge 0 lies 0.09 eV higher, so near that a negative U isn't shown.", "At a charge of +1, it has 3 Se at 2.31 to 2.34 Å and 1 Te at 2.49 Å, where Al had 3 Se at 2.41 to 2.44 Å and 1 Te at 2.57 Å. At a charge of −1, it has 3 Se at 2.49 Å, where Al had 3 Se at 2.41 to 2.44 Å and 1 Te at 2.57 Å (of which 1 Te is now 3.55 Å away), and one Te atom has moved 1.1 Å away from the defect's site.", "At a charge of −1 the defect can capture a hole from the valence-band top, which frees 1.84 eV. The atoms then move, by 12.0 amu^½ Å in mass-weighted distance, and give 1.00 eV to phonons, so the emission peaks at 0.84 eV. Of that relaxation, 0.07 eV is the correction for the cell's size, mostly for the ions' polarisation beyond it. The motion and its forces are only those within the cell. By the forces that set off that motion, the phonons' mean energy is 15 meV, and so the Huang–Rhys factor is 65. That makes the band 0.29 eV wide at half its height in the cold, and 0.54 eV at 300 K. The two states' parabolas cross 0.18 eV up, which is the classical barrier to capture without light. Any error in HSE06's gap passes into these energies. This capture is at the level (0/−1), 1.84 eV above the valence-band top and 1.44 eV below the conduction-band bottom. That isn't among the levels above, since the state at a charge of 0 misses being stable by 0.09 eV where it comes nearest. In that state, with one unpaired electron and 76% of the atoms' spin on one Si, one Te and one Se, it has 3 Se at 2.40 to 2.47 Å and 1 Te at 2.69 Å, where Al had 3 Se at 2.41 to 2.44 Å and 1 Te at 2.57 Å. Stiff modes rule the phonons' mean energy, so the Huang–Rhys factor is a lower bound. In our tests in GaN, this method's emission peaks were 0.15 to 0.9 eV too low.", "With the Fermi level less than 0.49 eV above the valence-band top its energy is below zero, so it would form until it had pushed the Fermi level back.", "Only the nearest neighbours are listed, so longer bonds may be left out. HSE06 often makes so wide a gap too narrow, by a few tenths of an eV or, in the widest, by over 2 eV, so levels may lie further from one edge or both than is given, and one just inside the true gap may be missed. The edges' error also passes into the formation energies of charged states, and of those with a shallow or localised carrier."], "on_the_method": {"known_error": "Twenty donors' levels were 0.15 eV from measured ones on average, but the seven deeper than 0.1 eV were 0.4 off and the worst 1.4; formation energies were 0.5 eV off for Schottky and Frenkel pairs, nearly all in halides, and a like calculation of neutral oxygen vacancies was 0.8 eV off."}}, "run_times": {"this_property": ["Our DFT code, r²SCAN single point, 2 runs (10 atoms): 10 s (75 k-points) and 13 s (5×5×5 k-mesh) on 4 vCPUs (AMD EPYC).", "Our DFT code, r²SCAN single point with band energies, 2 runs (10 atoms, 75 k-points): 21 s (bands at 43 k-points) and 21 s (bands at 28 k-points) on 4 vCPUs (AMD EPYC).", "Our DFT code, HSE06 single point with band energies (10 atoms, 75 k-points, bands at 2 k-points): 1.7 min on 16 vCPUs (Intel Xeon).", "Our DFT code, r²SCAN single point with band energies (10 atoms, 75 k-points, bands at 4 k-points): 13 s on 4 vCPUs (Intel Xeon).", "Our DFT code, r²SCAN DFPT Γ-point phonons, permittivity and Born charges with their ground state (10 atoms, 75 k-points, further k-points of its own for the field's response): 65 s on 16 vCPUs (Intel Xeon).", "pydefect, finite-size charge corrections, 12 runs: 2 to 3 s each on 4 vCPUs (AMD EPYC), summing to 28 s.", "Its runs, timed or not, include those on the perfect crystal, and any on an element, but not those behind its hull of competing phases."]}}